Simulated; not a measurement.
{"formula": "Ta2NiS5", "space_group": "Cmcm", "property": "the paramagnet's gap, local moments and mass enhancement, from its d electrons' repulsion", "method": {"name": "DFT+DMFT, starting from the crystal as relaxed in r²SCAN+rVV10", "program": "w2dynamics 1.1.5; Quantum ESPRESSO 7.5; TRIQS 4.0.2", "settings": {"double_counting": "fixed", "kelvin": 600, "anion_u": true}, "run_in": "r²SCAN+DMFT at 600 K with a fixed double counting", "by_quantity": ["band gap: r²SCAN+DMFT at 600 K with a fixed double counting, paramagnetic"], "in_general": "Dynamical mean-field theory solves open d shells' density–density repulsion by quantum Monte Carlo, without magnetic order, spin–orbit coupling or correlations between atoms. It starts from DFT, with a fixed U lowering anions' p levels. U is from linear response (±0.5 eV), and J 70% of the atom's. Gaps are mostly within 1 eV of measurement (Fe₂O₃'s is nearly doubled), γ within about threefold. Some Mott insulators stay metallic. Its bands are r²SCAN's, or PBEsol's if that loop fails, lets a d count run away or loses a high spin. In our tests its gaps on r²SCAN's and PBEsol's bands differed by up to about 0.8 eV, either way. On r²SCAN's its γ was lower in 9 of 10 metals, typically by 15%, and so further below measurement in 8. On r²SCAN's bands over a third of the high-spin oxides of Mn, Fe and Co didn't settle, and so got no values. On PBEsol's, the fluoride MnF₂'s gap is 2 to 4 eV too narrow. Quantum ESPRESSO gives the bands and U. TRIQS gives the orbitals and lattice sums, and w2dynamics the Monte Carlo, which TRIQS repeats. Our own scripts run the loop, fit the self-energy, and derive gaps, masses and γ.", "caveats": ["Hund's coupling, the double counting and the use of a U on anions were chosen here to suit measured gaps, masses and heat capacities, perhaps including this crystal's."]}, "caution": "Some of these results are doubtful; see the notes after them.", "values": {"paramagnet's_state_by_DMFT_(insulator_semimetal_bad_metal_damped_metal_or_Fermi_liquid)": "semimetal", "paramagnet's_gap_by_DMFT_in_eV": 0, "magnetic_ions'_share_of_the_states_at_the_poorer_edge_of_the_gap_by_DMFT_taken_as_0_if_there_is_no_gap_or_a_wide_band_sets_it_in_%": 0, "mass_enhancement_by_DMFT": null, "electronic_heat_capacity_coefficient_γ_by_DMFT_per_formula_unit_in_mJ/(mol_K²)": null, "paramagnet's_largest_lasting_local_moment_along_one_axis_by_DMFT_in_μB": 0.0, "largest_instantaneous_local_moment_along_one_axis_by_DMFT_in_μB": 1.01}, "structure": {"cell": {"a": 3.415, "b": 12.221, "c": 15.107}, "sites": [["Ni", "4c", 0, 0.2003, 0.25], ["Ta", "8f", 0, 0.2777, 0.6092], ["S", "4c", 0, 0.8196, 0.25], ["S", "8f", 0, 0.0862, 0.1368], ["S", "8f", 0, 0.3512, 0.0493]], "relaxed_in": "r²SCAN+rVV10", "starting_structure": "a calculated one from the Materials Project"}, "notes_on_the_results": {"notes": ["DFT+DMFT of the paramagnet at 600 K, by w2dynamics and TRIQS on Quantum ESPRESSO's r²SCAN bands without spin (with a GGA's pseudopotentials). The p levels are lowered by a fixed U, from linear response in other compounds: 3 eV on S. The d shells have U from linear response in PBEsol and J at 70% of the free atom's: 8.8 and 0.93 eV for Ni. The 5d shells of Ta were left as bands. The double counting is fixed at the bands' own d counts, which holds the shells near those, in place of the density's feedback.", "The paramagnet has no gap. Within a few kT of the Fermi level it has 0.10 states per eV per atom, against 0.11 in the bands. That is a semimetal, or a gap too narrow to survive at 600 K, so no mass is given. A gap under 0.2 eV counts as none here.", "Ni's d shell holds 8.96 electrons with its share of the bonds (8.88 in the bands), and that number fluctuates by ±0.66. Electrons in each orbital (x lies along a, and z at right angles to a and b): e (dxz) 1.70; t₂ (dyz) 1.69; e 1.86; t₂ 1.89; t₂ (dxy) 1.83.", "Ni's moment is 1.01 μB at any instant, as a root mean square along one axis, and 0.04 μB of that lasts rather than being screened. Independent electrons with these occupations would have 0.96 μB at any instant. Its d states peak at about −1.4 eV from the Fermi level. Peaks that lie over 1 eV away are rough, and may merge. A broad band may give none, though it holds many states. A lasting moment is the square root of the spin's correlation over an imaginary time of ħ/2kT. In a Fermi liquid it shrinks on cooling, and under about 0.15 μB it can't be told from zero."], "on_the_method": {"caveats": ["The paramagnet has no gap. Within a few kT of the Fermi level it has 0.10 states per eV per atom, against 0.11 in the bands. That is a semimetal, or a gap too narrow to survive at 600 K, so no mass is given."]}}, "run_times": {"this_calculation": ["Quantum ESPRESSO, DFPT@PBEsol linear-response Hubbard U with its ground state (16 atoms, 1 perturbed atom, coarse k- and q-meshes): 12 min on 16 vCPUs (AMD EPYC)."]}}